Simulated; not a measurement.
{"formula": "Ag2CrF8", "space_group": "P-1", "property": "Bader charges", "method": {"name": "r²SCAN, with Bader's analysis of the density", "program": "our DFT code", "known_error": "In our tests on over 100 crystals, our DFT code's and VASP's mean charges of an element differed by 0.01 e in the median, and by about 0.3 e at most, in perchlorates, where our DFT code's match a calculation with all the electrons."}, "notes": ["A Bader charge is not an oxidation state: in a salt it's usually smaller, and in an alloy it also counts how the atoms share the space.", "Our own script averages the atoms' charges, and gives any maximum of the density on a bond between two like atoms of a non-metal or metalloid to those atoms.", "The remaining notes are on the crystal's structure and ground state.", "r²SCAN can choose the wrong magnetic order, or give one to a crystal that really has none."], "caution": "The crystal's structure or ground state is in some doubt; see the notes after the results.", "structure": {"cell": {"a": 4.219, "b": 5.315, "c": 6.708, "alpha": 68.28, "beta": 90.03, "gamma": 91.8}, "sites": [["Ag", "2i", 0.2291, 0.2916, 0.4131], ["Cr", "1a", 0, 0, 0], ["F", "2i", 0.2525, 0.0986, 0.7564], ["F", "2i", 0.2283, 0.7101, 0.1308], ["F", "2i", 0.2413, 0.2018, 0.1084], ["F", "2i", 0.2692, 0.7044, 0.5711]], "relaxed_in": "r²SCAN", "starting_structure": "a calculated one from the Alexandria database"}, "values": {"mean_charges_e": {"Ag": 1.25, "Cr": 2.36, "F": -0.61}, "mean_basin_volumes_Å3": {"Ag": 15.2, "Cr": 6.2, "F": 12.9}}, "ground_state": {"method": "r²SCAN", "program": "our DFT code", "energy_above_hull_meV_per_atom": 55, "magnetic_order": "antiferromagnetic"}, "notes_on_the_results": {"notes": ["The remaining notes are on the crystal's structure and ground state.", "Without a U, the gap in r²SCAN of a compound with moments on an open d shell can be several times too narrow."]}, "run_times": {"this_property": ["Our DFT code, r²SCAN single point with Bader charges (22 atoms, 336 k-points, spin-polarised): 88 s on 16 vCPUs (AMD EPYC)."]}}